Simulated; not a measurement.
{"fragment": "N", "formula": "N", "covered_by": "NH*, 8 in the cell, or 7.8 a nm²", "face": "Ir(111)", "about": "Part of a network of reactions for the thermal atomic layer deposition of Ir on itself. The slab was cut from the crystal at rev-vdW-DF2's lattice (a = 3.859 Å), and is 11.1 Å thick, with its lowest 67% of atoms held. In rev-vdW-DF2's tests of this slab with Cl, CO and an adatom, a finer k-mesh than the energies' moved an energy of adsorption by up to 0.02 eV (1.0%), a wider cell (where the site was the same) by 0.05 eV (2.3%), and more held layers by 0.06 eV (2.9%), where the percentages are of those energies' mean size.", "method": "Plane-wave PAW DFT in our DFT code. rev-vdW-DF2 made the structures and vibrations, from starts that learned potentials proposed, and r²SCAN+rVV10, optB88-vdW and RPBE are single points on those structures. optB88-vdW is close kin to rev-vdW-DF2, so their agreement shows little. RPBE has no dispersion, so it binds large fragments too weakly, to the slab and to each other. A star marks what is adsorbed. Energies are electronic, with no zero-point energy unless they say so. PET-MAD ran with D3 dispersion. The slab is Ir96, with its lowest 64 atoms held, in a cell of 1.03 nm² by 27.5 Å, with a dipole correction. Its k-mesh is 2×2 shifted for structures and 3×3 shifted for energies, which are extrapolated from a Gaussian smearing of 0.2 eV. Each energy had a search for lower electronic states. rev-vdW-DF2's also tested for a magnet, and the other methods have spin only where it found one. In a bond or a structure the slab's atoms are marked (s) and the layer's (l), and z is from the slab's highest atom under the layer alone. Atoms count as bonded within 1.22 times the sum of their covalent radii plus 0.1 Å, and hollows of different stacking aren't told apart. Wavenumbers are with the slab held still, so by the reduced mass the stretch of a bond to one of its atoms is too low, by up to about half where that atom is much the lighter. The layer is held still too, so the stretch of a heavy atom's bond to one of its light atoms can be several times too low. The layer's copies are spectators, and whatever the equation names is added to them. Every structure has that same count, which stay whole on the slab but are arranged anew, and its energy is taken against the layer alone, as its own search arranged it, which needn't be the lowest way. What is added can squeeze the spectators into the rest of a small cell, which can cost more than on a wide face at this coverage. Only a metal atom that is added, bare or in a complex, may bond to spectators, and not if one of its ligands is their like. Any other bond to one counts as another species, and so as another step. Whether such a layer would form, or last at a process's temperature, isn't tested here.", "the_layer_alone_in_rev-vdW-DF2": {"copies_by_their_bonds": {"N to 3 Ir": 8}}, "known_errors": ["Against 9 binding energies of H, O and small molecules on Ru, Rh and Ir, derived from measurements, the mean absolute error was 0.33 eV (29% of the mean size) in rev-vdW-DF2, 0.49 (43%) in r²SCAN+rVV10, 0.33 (29%) in optB88-vdW and 0.29 (25%) in RPBE. In rev-vdW-DF2, all of them were too strong. RPBE's error is mostly that of NH₃ and two alkanes, which it binds too weakly or not at all. In rev-vdW-DF2, 7 differences between them of over 0.2 eV (0.61 on average) were 25% off, and 100% had the right sign. So rev-vdW-DF2 missed our pass mark (0.2 eV and 25%, with differences under 50% off and 85% right in sign). Trends between faces are barely tested. No measured case had a halogen, a precursor or a large ligand, or was on Mo or a compound.", "That check is of clean faces. Among spectators only two values were checked, water's binding among O on Ru and CO's barrier to burning among O on Rh (with 0.44 of a layer, against the measured 0.5), and the mean absolute error was 0.18 eV (20% of the mean size) in rev-vdW-DF2, 0.33 (37%) in r²SCAN+rVV10, 0.18 (21%) in optB88-vdW and 0.27 (30%) in RPBE. These are too few for a pass.", "A lower arrangement may exist. A fragment that is no step's reactant has seldom had such a start.", "Of 161 random states and tops on covered faces, a search twice as long from another seed found one lower by over 0.1 eV for 29 (18%), by 1.12 eV at most, and only a higher one for 25. It found one for 1 of the 2 that had none.", "In 14 random cases with no spin in the narrower cells, VASP's r²SCAN+rVV10 gave the saddles' heights over their two ends within 0.008 eV of this program's on average (1.0% of their mean size), and 0.04 eV at worst."], "search": "The learned potential PET-MAD relaxed 56 starts, and then 32 changes to the lowest. Another learned potential relaxed the lowest again. DFT relaxed 5 of the proposed structures.", "reaction": "NH3(g) → N* + 1.5 H2(g)", "its_energy_eV": {"covered": {"rev-vdW-DF2": 1.44, "r²SCAN+rVV10": 1.48, "optB88-vdW": 1.46, "RPBE": 1.88, "range": "0.44 eV, 28% of their mean size (0.04 eV without RPBE)", "signs": "agree"}, "clean": {"rev-vdW-DF2": 0.49, "r²SCAN+rVV10": 0.52, "optB88-vdW": 0.51, "RPBE": 0.91}}, "rise_from_the_clean_face_eV": {"rev-vdW-DF2": 0.95, "r²SCAN+rVV10": 0.96, "optB88-vdW": 0.94, "RPBE": 0.97, "range": "0.03 eV, 3% of their mean size (0.02 eV without RPBE)", "signs": "agree"}, "in_rev-vdW-DF2": {"bonded": "N to 3 Ir", "bonded_on_the_clean_face": "N to 3 Ir", "bonds_to_the_slab_Å": {"N1–Ir(s)": [1.99, 2.0, 2.01]}, "bader_charge_e": -0.76, "work_function_eV": {"the_layer_alone": 2.9, "with_it": 3.07}, "wavenumbers_cm-1": "461 503 605", "to_the_nearest_spectators_Å": ["N1–N(l) 2.70", "N1–N(l) 2.84", "N1–N(l) 2.88"], "structure_Å": "N1 0.00 0.00 1.25; Ir(s) -0.03 -1.56 0.00; Ir(s) -1.42 0.79 0.06; Ir(s) 1.26 0.80 -0.07; N(l) 2.70 0.02 1.12; N(l) -1.44 -2.45 1.18; N(l) -1.40 2.51 1.15"}, "run_times": ["a search for a fragment's layers with the learned potential PET-MAD (136 atoms): 1,955 s on 16 vCPUs (AMD EPYC).", "anneals by molecular dynamics, and relaxations with a learned potential, and not DFT (112 atoms): 103 s on one shared H100.", "relaxations with a learned potential, and not DFT, 2 runs (112 to 113 atoms): 1 s each on one shared H100.", "rev-vdW-DF2 relaxation of a slab in our DFT code, 10 runs (112 to 113 atoms): 80 to 174 s each on 16 vCPUs (AMD EPYC, Intel Xeon).", "rev-vdW-DF2 single point on a slab in our DFT code, with a search for lower electronic states, 3 runs (112 to 113 atoms): 135 to 673 s each on 16 vCPUs (AMD EPYC, Intel Xeon).", "a search for a fragment's poses with the learned potential PET-MAD (97 atoms): 43 s on 16 vCPUs (AMD EPYC).", "a search for a fragment's poses among spectators with the learned potential PET-MAD (113 atoms): 147 s on 16 vCPUs (Intel Xeon).", "r²SCAN+rVV10 single point on a slab in our DFT code, with a search for lower electronic states, 2 runs (112 to 113 atoms): 229 to 237 s each on 16 vCPUs (AMD EPYC).", "optB88-vdW single point on a slab in our DFT code, with a search for lower electronic states, 2 runs (112 to 113 atoms): 57 to 64 s each on 16 vCPUs (AMD EPYC).", "RPBE single point on a slab in our DFT code, with a search for lower electronic states, 2 runs (112 to 113 atoms): 57 to 111 s each on 16 vCPUs (AMD EPYC, Intel Xeon).", "rev-vdW-DF2 force constants of an adsorbate by finite differences in our DFT code (113 atoms): 239 s on 16 vCPUs (Intel Xeon)."]}